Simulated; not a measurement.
{"formula": "LiBaB3S6", "space_group": "Cc", "property": "second-order optical susceptibility", "method": {"name": "r²SCAN perturbation theory to third order, for the electrons at low frequency with the ions held", "program": "The DFT code, with our own scripts for the figures over directions", "known_error": "In our tests on 17 crystals with gaps over 1.5 eV in r²SCAN, a main entry was typically 15% from the one measured with infrared light and at worst 3 times it, in NaNO₂, and small entries were far rougher."}, "notes": ["The response has local fields but no excitons, and keeps r²SCAN's own gap, which is about 3.2 eV on its k-mesh, though a mesh can miss the band edges.", "d is half of χ⁽²⁾, in Voigt's notation with x along a, y along b and z normal to both. Symmetry, and Kleinman's at low frequency, gives the entries that aren't listed, and all change sign in the inverted crystal.", "A powder's d is Kurtz and Perry's root mean square over orientations, which ignores phase matching. The largest d is a size, without its sign.", "Miller's ratio is the powder's d over the cube of the mean linear susceptibility.", "The remaining notes are on the crystal's structure and ground state.", "The gap in r²SCAN is typically 20 to 30% too narrow, by our tests."], "values": {"powder_d_pm_per_V": 4.03, "largest_d_with_pump_and_harmonic_polarised_alike_pm_per_V": 6.42, "light_polarised_for_that_d": "at θ = 80° from z and φ = 120° from x", "d_pm_per_V": {"d12": 5.92, "d11": -4.54, "d32": -1.58, "d33": 1.22, "d13": 0.21, "d31": 0.04}, "refractive_indices_for_light_polarised": {"at θ = 15° from z and φ = 180° from x": 1.744, "along b": 2.103, "at θ = 75° from z and φ = 0° from x": 2.113}, "miller_ratio_pm_per_V": 0.153}, "structure": {"cell": {"a": 15.182, "b": 8.879, "c": 8.284, "beta": 117.45}, "sites": [["Li", "4a", 0, 0.1007, 0], ["Ba", "4a", 0.1577, 0.379, 0.4544], ["B", "4a", 0.1973, 0.042, 0.8814], ["B", "4a", 0.3281, 0.315, 0.9048], ["B", "4a", 0.417, 0.0003, 0.98], ["S", "4a", 0.0209, 0.3819, 0.0247], ["S", "4a", 0.0822, 0.0375, 0.3443], ["S", "4a", 0.2061, 0.2466, 0.8654], ["S", "4a", 0.2982, 0.0888, 0.4245], ["S", "4a", 0.3279, 0.4921, 0.3475], ["S", "4a", 0.4404, 0.202, 0.9879]], "relaxed_in": "r²SCAN", "starting_structure": "a measured one from the Crystallography Open Database"}, "ground_state": {"method": "r²SCAN", "program": "dft", "energy_above_hull_meV_per_atom": 0, "magnetic_order": "none"}, "run_times": {"this_property": ["r²SCAN DFPT Raman tensors and χ⁽²⁾ with their ground state (22 atoms, 2×2×2 k-mesh, 3×3×3 k-mesh for the density and further k-points of its own for the field's response): 2.2 min on 16 vCPUs (AMD EPYC)."]}}